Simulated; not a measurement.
{"material": "rutile TiO₂ with 1 Sc for Ti and 1 interstitial H in 8 formula units, in the lowest arrangement found, stress-free", "wanted": "its permittivity, soft modes and gap, as a capacitor's dielectric", "series": ["rutile TiO₂ with 1 M for Ti and 1 interstitial H in 8 formula units, in the lowest arrangement found, stress-free: M changes", "rutile TiO₂ with n times 1 Sc for Ti and 1 interstitial H, in the lowest arrangement found, stress-free: the share changes", "rutile TiO₂ with 1 Sc for Ti in 8 formula units, made neutral, in the lowest arrangement found, stress-free: what makes it neutral changes"], "method": "Plane-wave PAW DFT in VASP 6.6.1 (a patched build, r10), at 0 K and without spin, in a neutral periodic cell, Ti₇ScHO₁₆. It has a cutoff of 600 eV, mostly the GW potentials, a correction for Pulay stress, and 16 k-points, moved a quarter of a step off Γ. The learned potential PET-MAD relaxed all 5 distinct arrangements of the added and missing atoms. It then searched for distortions from 184 shaken starts, and PBEsol relaxed its lowest 5 minima and went on from the lowest. The arrangements had two searches, of which the second and longer favoured symmetric ones, and replaced the first only if PBEsol put it 3 meV per formula unit lower. Each functional relaxed the atoms and the lattice itself, and went on downhill wherever a vibration at Γ was unstable, alone or with a strain, whose stiffness was taken from the learned potential. So only distortions with this cell's period were tried. Force constants are by central differences: along all 72 directions in PBEsol, and along the soft and polar ones (13 in r²SCAN+rVV10 and 16 in the LDA) in the others, with PBEsol's between the rest. Optical permittivities and Born charges are by perturbation theory, which VASP doesn't have for meta-GGAs. So each permittivity that is labelled r²SCAN+rVV10 has that functional's structure and forces, but PBEsol's optical part and Born charges on that structure. For fields of 1 MV/cm, the atoms are relaxed at fixed strain under the field's forces on their zero-field Born charges, with the symmetry that the field leaves. Gaps are on a finer mesh through Γ. A hybrid's is for the r²SCAN+rVV10 structure, as PBEsol's gap there plus the hybrid's change from it on a coarse mesh. The dielectric-dependent hybrid is PBE0 with its share of exact exchange set to 1 over PBEsol's mean optical permittivity there.", "definitions": "Permittivities are relative and at fixed strain, for one domain with classical ions at 0 K, and have no part from moving walls, hopping defects or carriers. a, b and c are the conventional axes of the ideal rutile structure, as this cell deforms them. Where it shears them, values along a, b and c are along the three perpendicular directions that lie nearest to them. A mean is a third of the trace. A numerical range is for every force constant being 0.1 eV/Å² stiffer or softer, and a permittivity is given as over a value where a direction that carries a dipole is too flat to resolve. The permittivity between two fields is the change in electric displacement over the change in field, each applied to the relaxed cell. An axis's soft mode is the lowest transverse vibration that gives at least a tenth of the ions' permittivity along it, or else the one that gives most. Where several give about a tenth, a slight change in the forces can change which that is. A negative frequency is an imaginary one. A polar distortion is one that allows a polarisation which the ions on their ideal sites wouldn't, and may be only a dopant's off-centring. Shifts are from the nearest ideal sites, less the anions' mean shift. Their polarisation has no part from the electrons, and includes that of the atoms that move around a dopant or vacancy, which isn't ferroelectricity. Space groups hold within 0.012 Å, and coordinations are Hoppe's effective ones. A cell's framework is the bonds of the cations on Ti's sites, up to 1.3 times each one's mean length. The cell counts as its phase while it keeps most of the ideal framework's bonds, gains few others, and keeps roughly its shape, so it may be tilted, distorted, or rebuilt around a dopant.", "known_errors": ["Against measurements, where the first method is judged by marks that were set beforehand. In these checks alone, a cell with any polar distortion counts as having a 1/ε of 0, since none of the measured crystals is ferroelectric.", "1/ε of rutile, anatase, SnO₂ and GeO₂ at room temperature, in r²SCAN+rVV10, PBEsol and the LDA: 7 values are off by a mean 27%, 31% and 21%, or with signs −23%, −31% and −19% (mark 20%). That misses.", "1/ε of rutile, titanates and BaZrO₃ under 50 K, in r²SCAN+rVV10, PBEsol and the LDA: 6 values are off by a mean 32%, 49% and 31%, or with signs −27%, −49% and −2.7% (mark 20%). That misses.", "1/ε between undoped oxides or their axes, in r²SCAN+rVV10, PBEsol and the LDA: 20 changes are off by 23%, 24% and 26% of their mean size (mark 50%); the sign is right in 20, 20 and 20 of 20 (mark 80%). That passes. Scored again afterwards, with each polar cell's own permittivity: 20 changes are off by 24%, 26% and 26% of their mean size; the sign is right in 20, 19 and 20 of 20.", "1/ε with doping or alloying, in rutile, perovskites and MgO, where Al in rutile has only a sign, in r²SCAN+rVV10, PBEsol and the LDA: 7 changes are off by 132%, 122% and 136% of their mean size (mark 50%); the sign is right in 8, 5 and 7 of 10 (mark 80%). That misses. Scored again afterwards, with each polar cell's own permittivity: 7 changes are off by 62%, 72% and 63% of their mean size; the sign is right in 8, 6 and 7 of 10.", "SrTiO₃'s permittivity between ±1 MV/cm at room temperature, from a fit that is probably extrapolated, and which of two directions in rutile a field lowers more, in r²SCAN+rVV10, PBEsol and the LDA: 1 value is off by 39%, 54% and 17%, or with signs 39%, 54% and 17% (mark 30%); the sign is right in 1, 1 and 1 of 1 (mark 100%). That misses.", "Undoped oxides' soft modes at room temperature, in r²SCAN+rVV10, PBEsol and the LDA: 11 values are off by a mean 17%, 27% and 15%, or with signs −14%, −27% and −9% (mark 15%). That misses.", "Undoped oxides' lattice constants at room temperature, in r²SCAN+rVV10, PBEsol and the LDA: 12 values are off by a mean 0.2%, 0.3% and 1.2%, or with signs −0.2%, −0.3% and −1.2% (mark 0.5%). That passes.", "Undoped oxides' optical permittivity, which for the first method is PBEsol's on its structure, in r²SCAN+rVV10, PBEsol and the LDA: 7 values are off by a mean 15%, 16% and 15%, or with signs 15%, 16% and 15% (mark 10%). That misses.", "Undoped oxides' gaps, mostly optical ones, in HSE06, the dielectric-dependent hybrid, r²SCAN+rVV10, PBEsol and the LDA: 18 values are off by a mean 8%, 6%, 29%, 42% and 40%, or with signs −2.6%, 3.0%, −29%, −42% and −40% (mark 10%); 11 changes are off by 38%, 20%, 38%, 48% and 43% of their mean size (mark 50%); the sign is right in 10, 11, 10, 9 and 10 of 11 (mark 80%). That passes.", "Undoped rutile TiO₂ is much too soft here. Its permittivity in r²SCAN+rVV10 is about 270 along a and 440 along c, against a measured 90 and 167 at room temperature, and 115 and 251 at 4 K (Samara and Peercy). So it probably turns polar too readily with strain or dopants. In PBEsol even the stress-free crystal distorts, by its vibration at (½, ½, ¼), which the real one doesn't.", "A ferroelectric cell's permittivity is that of one frozen domain. So a dopant or strain that makes it more polar can lower it here, and yet raise it at room temperature, by bringing the Curie point nearer. No such permittivity has a check against measurements.", "A finer k-mesh moved a soft mode's force constant by up to 0.1 eV/Å² in rutile, anatase and SrTiO₃, which is about 3% of a permittivity of 100, and 30% of one of 1,000. Equivalent axes can differ by as much. Four cases were repeated whole on finer meshes, which moved their gaps by under 1%.", "In the first 63 repeats in Quantum ESPRESSO, with other potentials, PBEsol's 1/ε differed by a median 3%. Soft crystals differed more: KTaO₃'s permittivity was about 330 here and 2,500 there, and BaO's 109 and 75.", "A doped cell is one arrangement, and not an average over them. So the arrangement, and the cell's shape, can decide the sign of a change, and of a trend with the share.", "The learned potential slightly favours polar forms. Of the first 135 cells that were searched again from another seed, two ended lower, by 1 and 4 meV per formula unit. "], "static_permittivity_along_a_b_c": {"r²SCAN+rVV10": [84.7, 85.3, 87.1], "PBEsol": [93.4, 92.5, 103], "LDA": [90.3, 79.7, 90.9]}, "mean_static_permittivity": {"r²SCAN+rVV10": 85.7, "PBEsol": 96.3, "LDA": 87.0}, "principal_static_permittivities": {"r²SCAN+rVV10": [54.4, 85.0, 118], "PBEsol": [50.6, 99.7, 139], "LDA": [61.1, 88.9, 111]}, "optical_permittivity_along_a_b_c": {"PBEsol on the r²SCAN+rVV10 structure": [6.58, 6.54, 7.49], "PBEsol": [6.54, 6.49, 7.47], "LDA": [6.74, 6.66, 7.6]}, "along c (the most polarisable axis in PBEsol)": {"static_permittivity's_numerical_range": {"r²SCAN+rVV10": [84.8, 89.5], "PBEsol": [99.7, 107], "LDA": [88.6, 93.4]}, "permittivity_between_fields_of_±1_MV_per_cm": {"r²SCAN+rVV10": 86.9, "PBEsol": 102, "LDA": 90.5}, "polarisation_gained_in_each_field_uC_per_cm2": {"r²SCAN+rVV10": [7.63, 7.58], "PBEsol": [8.97, 8.97], "LDA": [7.96, 7.89]}, "energy_stored_in_each_field_J_per_cm3": {"r²SCAN+rVV10": [3.8, 3.76], "PBEsol": [4.45, 4.45], "LDA": [3.97, 3.91]}}, "soft_mode_along_a_b_c_per_cm": {"r²SCAN+rVV10": [176, 78, 116], "PBEsol": [166, 71, 97], "LDA": [176, 80, 209]}, "its_share_of_the_ions'_permittivity": {"r²SCAN+rVV10": [0.48, 0.17, 0.11], "PBEsol": [0.47, 0.2, 0.14], "LDA": [0.56, 0.11, 0.38]}, "the_cell's_lowest_and_highest_optical_vibration_per_cm": {"PBEsol": [71, 3230]}, "gap_eV": {"r²SCAN+rVV10": 2.52, "PBEsol": 2.15, "LDA": 2.14, "HSE06": 3.71, "dielectric-dependent hybrid": 3.47}, "dielectric-dependent_hybrid's_share_of_exact_exchange": 0.146, "space_group": {"r²SCAN+rVV10": "P1, whose arrangement is itself polar", "PBEsol": "P1, whose arrangement is itself polar", "LDA": "P1, whose arrangement is itself polar"}, "a_b_c_A": {"r²SCAN+rVV10": [4.688, 4.567, 2.992], "PBEsol": [4.697, 4.571, 2.982], "LDA": [4.662, 4.504, 2.959]}, "angles_deg": {"r²SCAN+rVV10": [89.9, 90.1, 88.5], "PBEsol": [89.9, 90.1, 88.4], "LDA": [89.9, 90.1, 88.7]}, "volume_per_formula_unit_A3": {"r²SCAN+rVV10": 32.02, "PBEsol": 32.0, "LDA": 31.06}, "mean_polar_shift_of_Ti_along_a_b_c_A": {"r²SCAN+rVV10": [0.011, 0.053, 0.001], "PBEsol": [0.013, 0.061, 0.002], "LDA": [0.007, 0.041, 0.0]}, "polarisation_of_the_ions'_shifts_by_formal_charges_uC_per_cm2": {"r²SCAN+rVV10": 9.4, "PBEsol": 10.6, "LDA": 7.0}, "what_explains_them_in_r²SCAN+rVV10": {"by_element": {"Ti": {"mean_bond_A": 1.946, "shortest_bond_A": 1.832, "coordination": 5.6, "largest_shift_A": 0.21, "mean_PBEsol_born_charge_along_a_b_c_e": [5.92, 5.81, 6.91]}, "Sc": {"mean_bond_A": 2.082, "shortest_bond_A": 2.065, "coordination": 6.0, "largest_shift_A": 0.03, "mean_PBEsol_born_charge_along_a_b_c_e": [4.44, 4.24, 5.2]}, "O": {"largest_shift_A": 0.22, "mean_PBEsol_born_charge_along_a_b_c_e": [-2.9, -2.86, -3.37]}, "H": {"mean_bond_A": 0.98, "shortest_bond_A": 0.98, "coordination": 1.0, "largest_shift_A": 0.22, "mean_PBEsol_born_charge_along_a_b_c_e": [0.49, 0.82, 0.4]}}, "framework's_bonds": {"ideal": 48, "lost": 0, "new": 0}, "valence_edge": {"over_the_mean_potential_at_the_oxygen_cores_eV": 122.58, "elements'_shares": {"O": 0.97}}, "conduction_edge": {"over_the_mean_potential_at_the_oxygen_cores_eV": 125.1, "elements'_shares": {"Ti": 0.95}}}, "changes": {"from": "rutile TiO₂, stress-free", "1000 over the mean static permittivity": {"r²SCAN+rVV10": 8.6, "PBEsol": 8.3, "LDA": 7.4, "methods_agree_on_the_sign": "yes"}, "the permittivity between fields of ±1 MV/cm along the most polarisable axis": {"r²SCAN+rVV10": -217.1, "PBEsol": -313.0, "LDA": -181.5, "methods_agree_on_the_sign": "yes"}, "the gap, in eV": {"r²SCAN+rVV10": 0.31, "PBEsol": 0.28, "LDA": 0.3, "HSE06": 0.31, "dielectric-dependent hybrid": 0.47, "methods_agree_on_the_sign": "yes"}}, "r²SCAN+rVV10_structure": {"cell_A": [[4.747, 4.626, 0.003], [4.629, -4.508, -0.008], [-4.685, -0.066, -5.981]], "fractional_positions": {"Ti": "0.3929 0.8685 0.7590; 0.1434 0.6351 0.2631; 0.8733 0.3640 0.7298; 0.6181 0.1125 0.2492; 0.0118 0.0091 0.9992; 0.7715 0.7443 0.4989; 0.4715 0.4824 0.0000", "Sc": "0.2522 0.2505 0.5001", "O": "0.3927 0.1806 0.7696; 0.3703 0.5842 0.7715; 0.0566 0.7577 0.5000; 0.4430 0.7402 0.5027; 0.0990 0.3194 0.2270; 0.1244 0.9129 0.2290; 0.1879 0.4866 0.9988; 0.8631 0.0704 0.7465; 0.8830 0.6775 0.7464; 0.5627 0.2589 0.4986; 0.9368 0.2375 0.4974; 0.6357 0.4297 0.2543; 0.3062 0.0117 0.0031; 0.6972 0.9793 0.0020; 0.6142 0.8202 0.2550; 0.7929 0.5331 0.9994", "H": "0.7717 0.6839 0.9994"}}, "run_times": ["a search with the learned potential PET-MAD, 2 runs (25 atoms): 105 to 125 s each on 16 vCPUs (AMD EPYC).", "a search with the learned potential PET-MAD, 2 runs (25 atoms): 172 s each on 32 vCPUs (AMD EPYC).", "PBEsol relaxation in VASP, 13 runs (25 atoms): 146 to 527 s each on 16 vCPUs (AMD EPYC, Intel Xeon).", "PBEsol forces on displaced atoms in VASP, 16 runs (25 atoms): 658 to 1,293 s each on 16 vCPUs (AMD EPYC, Intel Xeon).", "r²SCAN+rVV10 relaxation in VASP, 2 runs (25 atoms): 1,076 to 1,237 s each on 16 vCPUs (AMD EPYC).", "PBEsol permittivity and Born charges by perturbation theory in VASP, 3 runs (25 atoms): 735 to 1,325 s each on 16 vCPUs (AMD EPYC).", "r²SCAN+rVV10 forces on displaced atoms in VASP, 12 runs (25 atoms): 614 to 1,262 s each on 16 vCPUs (AMD EPYC, Intel Xeon).", "r²SCAN+rVV10 relaxation under constant forces in VASP, 2 runs (25 atoms): 1,305 to 1,357 s each on 16 vCPUs (AMD EPYC).", "r²SCAN+rVV10 levels on a fine mesh in VASP (25 atoms): 687 s on 16 vCPUs (AMD EPYC).", "PBEsol relaxation under constant forces in VASP, 2 runs (25 atoms): 313 to 410 s each on 16 vCPUs (AMD EPYC, Intel Xeon).", "PBEsol levels on a fine mesh in VASP, 3 runs (25 atoms): 176 to 439 s each on 16 vCPUs (AMD EPYC).", "LDA relaxation in VASP, 2 runs (25 atoms): 232 to 292 s each on 16 vCPUs (AMD EPYC, Intel Xeon).", "LDA forces on displaced atoms in VASP, 6 runs (25 atoms): 88 to 1,080 s each on 16 vCPUs (AMD EPYC, Intel Xeon).", "LDA permittivity and Born charges by perturbation theory in VASP (25 atoms): 1,142 s on 16 vCPUs (AMD EPYC).", "LDA relaxation under constant forces in VASP, 2 runs (25 atoms): 226 to 244 s each on 16 vCPUs (AMD EPYC).", "LDA levels on a fine mesh in VASP (25 atoms): 207 s on 16 vCPUs (Intel Xeon).", "HSE06 single point in VASP, 2 runs (25 atoms): 620 to 776 s each on 32 vCPUs (AMD EPYC).", "dielectric-dependent hybrid single point in VASP (25 atoms): 477 s on 32 vCPUs (Intel Xeon)."]}